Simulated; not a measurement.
{"formula": "ZrCo4Ni", "space_group": "F-43m", "property": "electric field gradients and quadrupole couplings", "method": {"name": "r²SCAN", "program": "dft", "known_error": "In our tests on 74 crystals, none a known magnet or with a U, 83 quadrupole couplings lay typically 10% from the measured ones, but small ones can be far off, and in four salts with nearly degenerate d orbitals Fe's Mössbauer splittings were mostly 1.6 to 3 times too large."}, "notes": ["The gradients are for atoms at rest. Vzz is the tensor's principal value of largest size. A coupling is the size of eQVzz/h, for the isotope's tabulated quadrupole moment Q (Stone, IAEA, INDC(NDS)-0833, 2021).", "The gradients are those of the magnetic state, whose order, uneven filling of the orbitals or slight distortion can give a site a gradient or an asymmetry that the structure's symmetry forbids. Where it makes a site's atoms differ, the largest is given. An NQR line leaves out the hyperfine field of that order, which would split it.", "The remaining notes are on the crystal's structure and ground state.", "r²SCAN puts the magnetic metals Cr, Fe and Co too low in energy beside many of their compounds, so one that has been made can seem unstable, most of all where that element is among its competing phases.", "r²SCAN can give a metal moments that are too large, or that the real one lacks, and can choose the wrong order."], "values": {"sites": {"Zr": {"Vzz_1e21_V_per_m2": 0.0}, "Co": {"Vzz_1e21_V_per_m2": -4.21, "asymmetry": 0.0, "Vzz_axis": "along ⟨111⟩", "isotope": "59Co", "quadrupole_coupling_size_MHz": 42.7, "highest_NQR_line_MHz": 9.15}, "Ni": {"Vzz_1e21_V_per_m2": 0.0}}}, "structure": {"cell": {"a": 6.703}, "sites": [["Zr", "4a", 0, 0, 0], ["Co", "16e", 0.6242, 0.6242, 0.6242], ["Ni", "4c", 0.25, 0.25, 0.25]], "relaxed_in": "r²SCAN", "starting_structure": "a calculated one from the Alexandria database"}, "ground_state": {"method": "r²SCAN", "program": "dft", "energy_above_hull_meV_per_atom": 93, "magnetic_order": "ferromagnetic"}, "notes_on_the_results": {"notes": ["Among the atoms of Co, Vzz lies along 4 different directions.", "By Löwdin's projections, Co's d orbitals hold 7.76 electrons, and dxy + dx²−y² − (dxz + dyz)/2 − dz² is +0.05, with z along the axis of Vzz. These counts move charge from anions to cations, so they compare only between sites with like neighbours, and to about 0.03 electron. A positive imbalance makes Vzz more positive, but uneven p orbitals, which aren't counted, often outweigh it."]}, "run_times": {"this_property": ["r²SCAN single point with electric field gradients, 2 runs (6 atoms, spin-polarised): 1.8 min (14×14×14 k-mesh) and 3.2 min (17×17×17 k-mesh) on 4 vCPUs (Intel Xeon).", "r²SCAN single point (6 atoms, 11×11×11 k-mesh, spin-polarised): 84 s on 4 vCPUs (Intel Xeon).", "Together these used 26 vCPU-minutes."]}}